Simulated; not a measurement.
{"formula": "Na6Sn2Se7", "space_group": "C2/c", "property": "electric field gradients and quadrupole couplings", "method": {"name": "r²SCAN+rVV10", "program": "dft", "known_error": "In our tests on 74 crystals, 83 quadrupole couplings of various elements lay typically 10% from the measured ones, and within 25% four times in five, though small ones can be far off."}, "notes": ["The gradients are for atoms at rest. Vzz is the tensor's principal value of largest size. A coupling is the size of eQVzz/h, for the isotope's tabulated quadrupole moment Q (Stone, IAEA, INDC(NDS)-0833, 2021). A site's number counts its element's sites in the structure's order.", "Spin–orbit coupling is left out, which can move the gradients at and beside Sn. In our tests it moved some heavy elements' by next to nothing, and Bi's in Bi₂Se₃ by over half.", "The remaining notes are on the crystal's structure and ground state.", "The gap in r²SCAN+rVV10 is typically 20 to 30% too narrow, by our tests."], "caution": "Some of these results are doubtful; see the notes after them.", "values": {"sites": {"Na1": {"Vzz_1e21_V_per_m2": -1.05, "asymmetry": 0.51, "Vzz_axis": "towards a neighbouring Se", "isotope": "23Na", "quadrupole_coupling_size_MHz": 2.65, "highest_NQR_line_MHz": 1.38}, "Na2": {"Vzz_1e21_V_per_m2": 1.43, "asymmetry": 0.11, "Vzz_axis": "at 79° to its shortest bond (to Se)", "isotope": "23Na", "quadrupole_coupling_size_MHz": 3.61, "highest_NQR_line_MHz": 1.81}, "Na3": {"Vzz_1e21_V_per_m2": -0.65, "asymmetry": 0.79, "Vzz_axis": "towards a neighbouring Se", "isotope": "23Na", "quadrupole_coupling_size_MHz": 1.62, "highest_NQR_line_MHz": 0.892}, "Na4": {"Vzz_1e21_V_per_m2": -0.72, "asymmetry": 0.99, "isotope": "23Na", "quadrupole_coupling_size_MHz": 1.82, "highest_NQR_line_MHz": 1.05}, "Sn": {"Vzz_1e21_V_per_m2": 7.75, "asymmetry": 0.16}, "Se1": {"Vzz_1e21_V_per_m2": -28.8, "asymmetry": 0.38}, "Se2": {"Vzz_1e21_V_per_m2": 34.4, "asymmetry": 0.09}, "Se3": {"Vzz_1e21_V_per_m2": 33.1, "asymmetry": 0.11}, "Se4": {"Vzz_1e21_V_per_m2": 32.0, "asymmetry": 0.14}}}, "structure": {"cell": {"a": 9.584, "b": 11.175, "c": 15.904, "beta": 105.11}, "sites": [["Na", "4a", 0, 0, 0], ["Na", "4e", 0, 0.0724, 0.25], ["Na", "8f", 0.1095, 0.356, 0.5745], ["Na", "8f", 0.2216, 0.23, 0.8611], ["Sn", "8f", 0.1594, 0.4129, 0.3656], ["Se", "4e", 0, 0.5498, 0.25], ["Se", "8f", 0.0413, 0.2257, 0.3983], ["Se", "8f", 0.1145, 0.1343, 0.6791], ["Se", "8f", 0.2009, 0.4325, 0.9853]], "relaxed_in": "r²SCAN+rVV10", "starting_structure": "a measured one from the Crystallography Open Database"}, "ground_state": {"method": "r²SCAN+rVV10", "program": "dft", "energy_above_hull_meV_per_atom": 17, "magnetic_order": "none"}, "notes_on_the_results": {"notes": ["Where the asymmetry is near 1, Vzz's sign and axis say little."]}, "run_times": {"this_property": ["r²SCAN+rVV10 single point with electric field gradients (30 atoms, 48 k-points): 27 s on 16 vCPUs (AMD EPYC)."]}}